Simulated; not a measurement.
{"formula": "TiVMo4", "space_group": "C2/m", "property": "optical response and colour of a metal", "method": {"name": "r²SCAN", "program": "dft", "known_error": "In our tests on 21 metals, its reflectance near 633 nm missed the measured one by 4 percentage points in the median, but by 19 to 28 in copper, TiN and AuAl₂, and in an earlier test by 38 in VN."}, "notes": ["The spectrum is that of independent particles, without local fields or spin–orbit coupling. The free electrons' damping isn't calculated, but taken as 0.1 eV. The transitions between bands are smeared by 0.1 eV, and their lifetimes, which would smooth peaks and dips, are left out.", "A reflectance is a flat surface's at normal incidence, and the colour is that of its mirror reflection in daylight. They and ε are means over polarisations. The film is free-standing and has that mean ε, and the sunlight is AM1.5G. The sphere is far smaller than the wavelength, and a value for a range is a mean over photon energy.", "The lowest plasmon is taken as the first energy at which ε₁ rises through zero with an ε₂ under 2, or under 5 if that zero is sharp. The strongest peak of energy loss can lie far higher. Over 8 eV ε₁ often grazes zero, so the plasmon can be many eV wide, and another zero could have counted. Its energy hasn't been tested against measurement."], "values": {"unscreened_plasma_energy_of_free_electrons_eV": 6.54, "least_unscreened_plasma_energy_over_polarisations_eV": 5.49, "polarisation_of_plasmon_and_onset": "in the direction in which the crystal conducts best", "lowest_plasmon_eV": 11.19, "interband_onset_eV": null, "reflectance_percent": {"450 nm": 59, "550 nm": 60, "633 nm": 60, "650 nm": 61}, "permittivity_at_633_nm": {"ε1": -0.55, "ε2": 30}, "interband_ε2": {"0.5 eV": 66, "0.75 eV": 58, "1 eV": 46, "1.25 eV": 37, "1.5 eV": 33, "2 eV": 29, "3 eV": 21, "5 eV": 16}, "plasmonic_quality_−ε1/ε2_at_633_nm": 0.02, "colour_CIELAB": {"L*": 82, "a*": -1, "b*": 1, "C*": 1}, "sunlight_absorbed_by_an_opaque_piece_percent": 34, "daylight_through_a_10_nm_film_percent": 14, "width_of_hyperbolic_range_eV": 0.0, "absorption_of_a_small_sphere_in_water_um2_per_um3": {"400 to 700 nm": 10, "700 to 1350 nm": 3.7}, "mean_interband_ε2_from_800_to_2500_nm": 47}, "structure": {"cell": {"a": 9.888, "b": 3.116, "c": 6.233, "beta": 108.43}, "sites": [["Ti", "2a", 0, 0, 0], ["V", "2c", 0, 0, 0.5], ["Mo", "4i", 0.331, 0, 0.1693], ["Mo", "4i", 0.3309, 0, 0.6619]], "relaxed_in": "r²SCAN", "starting_structure": "a calculated one from the Alexandria database"}, "ground_state": {"method": "r²SCAN", "program": "dft", "energy_above_hull_meV_per_atom": 13, "magnetic_order": "none"}, "notes_on_the_results": {"notes": ["The free electrons' plasma energy is 6.54 eV (7.0 at 3° from c, 7.0 along b and 5.5 nearly perpendicular to the bc plane). The plasmon is given for light polarised in the direction in which the crystal conducts best. That polarisation's ε₁ first rises through zero at 1.91 eV, but with an ε₂ of 29 that is too damped to count as a plasmon. The lowest zero that is sharp, or has little loss, is the plasmon at 11.19 eV.", "Up to 8 eV, the mean ε₂ of the transitions between bands has a local peak of 26 at 3.8 eV. For light polarised in the direction in which the crystal conducts best, the ε₂ of the transitions between bands is already over 1 at 0.3 eV, the lowest energy that is looked at, so no onset is given. A clear window, in which it stays under 1 just above the plasmon, is looked for only where the plasmon lies under 5 eV.", "At 633 nm, by axis, ε is −2.0 + 31i perpendicular to the bc plane, −0.41 + 29i along b and 0.73 + 29i along c. Depending on the polarisation, the reflectance runs from 59 to 61%, a contrast of 2 points.", "The absorption of a small sphere of it in water has no strong, clear peak between 0.5 and 5 eV, but rises to 25 μm² per μm³ by 5 eV. The sphere's plasmon needs ε₁ near −3.5 and a small ε₂.", "From 1.92 eV to 2.33 eV, ε₁ is negative for one polarisation and positive for another, and that is the widest of several such stretches. But to count as hyperbolic it has to be larger in size than ε₂ in both, and no such range is 0.05 eV wide. Within that stretch it comes nearest at 2.01 eV, where ε is −1.5 + 30i perpendicular to the bc plane and 1.4 + 29i along c."]}, "run_times": {"this_property": ["r²SCAN single point with independent-particle optics (6 atoms, 756 k-points, 101 bands, k·p interpolation between the k-points): 2.6 min on 4 vCPUs (AMD EPYC)."]}}